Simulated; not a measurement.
{"formula": "LaNiO2", "space_group": "P4/mmm", "property": "a calculation that gave no result", "of": "relaxed structure and ground state", "method": {"name": "AM05", "program": "VASP 6.6.1", "in_general": "The crystal is relaxed with density functional theory in VASP, a plane-wave PAW code, using AM05, a GGA functional, with spin. DFT starts from a learned potential's guess (PET-MAD or PET-OMat) where that lies near the starting structure, and from the starting structure too where the guess goes far. A few collinear magnetic orders are tried wherever a moment survives, and the relaxation keeps the starting symmetry unless such an order lowers it. All this is at 0 K, for perfectly ordered crystals, without zero-point energy, spin–orbit coupling, a Hubbard U or long-range dispersion forces. VASP gives the energies, forces and stresses, and our own optimiser moves the atoms and the cell, with the stress corrected for the finite cutoff."}, "notes": ["Its times may leave out other runs that it had begun."], "structure": {"relaxed_in": null, "starting_structure": "a calculated one from the Materials Project", "before_relaxation": {"space_group": "P4/mmm", "cell": {"a": 4.002, "c": 3.339}, "sites": [["La", "1a", 0, 0, 0], ["Ni", "1d", 0.5, 0.5, 0.5], ["O", "2e", 0, 0.5, 0.5]]}}, "notes_on_the_results": {"notes": ["The electrons settled in another state when the bands were calculated."]}, "run_times": {"this_calculation": ["VASP, AM05 single point, 11 runs: from 19 s (4 atoms, 256 k-points, light settings) to 3.9 min (8 atoms, 1,152 k-points, spin-polarised) on 16 vCPUs, summing to 12 min.", "The learned potential PET-OMat, finite-difference Hessian to precondition DFT's relaxation, 10 runs: from 7 s to 9 s (both of those: 4 atoms) on 4 vCPUs (Intel Xeon), summing to 76 s.", "VASP, AM05 relaxation, 10 runs: from 2.1 min (4 atoms, 360 k-points, spin-polarised, 4 steps) to 14 min (8 atoms, 1,152 k-points, spin-polarised, 3 steps) on 16 vCPUs, summing to 53 min.", "VASP, AM05 single point with band energies (8 atoms, 1,152 k-points, bands at 106 k-points, spin-polarised): 9.3 min on 16 vCPUs (AMD EPYC).", "Together these used 20 vCPU-hours."]}}